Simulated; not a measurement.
{"title": "The residual resistivity of CuAl2 (θ phase) with O between the sites, 2.9 for each 100 of all its sites", "composition, at.%": {"Cu": 32.4, "Al": 64.8, "O": 2.8}, "the perfect crystal": "CuAl2 (θ phase), I4/mcm (140)", "series": ["The residual resistivity of CuAl2 (θ phase) with O between the sites", "The residual resistivity of CuAl2 (θ phase) with defects, about 3 for each 100 of all the crystal's sites", "The residual resistivity of conductors with O between the sites, about 3 for each 100 of all the crystal's sites"], "method": "The Kubo–Greenwood formula, summed by our own script on the levels and velocities of plane-wave PAW DFT in VASP 6.6.1, in r²SCAN, PBEsol and LDA, all on structures that PBEsol relaxed at 520 eV on 2×2×2 k-points. Each method has one self-consistent run on each cell, on 8 other inequivalent k-points, at 400 eV, with a Gaussian smearing of 0.1 eV and the PBE PAW datasets O, Al and Cu. The runs have no spin, and no moments were tried. A periodic cell conducts perfectly by itself, so each one's conductivity, as a mean over directions, was summed with an added scattering rate η of 0.1 to 0.5 eV (a Lorentzian's half width), and fitted to 1/(ρ + aη) + cη. The result is the cells' mean ρ, and the extrapolation is our own. The atoms are at rest, so it leaves out phonons, as well as grain boundaries, surfaces, spin–orbit coupling and localisation beyond the cell.", "structures found by": "Three supercells of different shapes each had 70 Cu and 140 Al sites. In each, 6 O atoms were put at random, but at least 2.45 Å apart, on images of one place. That place is the lowest that the learned potential PET-MAD found for a lone one, by relaxing it from 8 holes and points between neighbours. Each cell was shaken and relaxed on PET-MAD, and PBEsol then relaxed its atoms and its cell. The disorder is frozen in, and wasn't annealed. We didn't calculate whether the crystal would hold so much, or would hold it in this form, so a real film may instead have other defects, clusters or a second phase.", "our tests": "We compared about 680 of our results with about 3 defects for each 100 sites, in PBEsol, with the dilute limit by another method and program, which they needn't match exactly. In hosts with ample carriers, about 530 defects with no spin gave a median of 0.99 times that limit, with four fifths between 0.78 and 1.22 times, and all between 0.3 and 2.5. Another 70 weak scatterers, whose limit is under 5 µΩ·cm, gave 0.8 to 2.3 times, and 34 that were run with spin 0.2 to 1.9. In semimetals and other hosts with few carriers, 46 gave 0.1 to 3.3 times. That leaves out the cases that we call unresolved and ten whose guests lay in another place, and no larger amount was compared. The functionals share these errors, so their spread is no bound on them.", "lab check": "This method narrowly passed its lab check on crystals. r²SCAN (or PBEsol, for three with moments) was off by a factor of 1.32 on average, where our limit for passing is 1.35, against the measured residual resistivities of 21 crystals with 2 to 26% of vacancies or solutes. It gave 0.6 to 1.3 times the measured value, but 3.5 times for one nitride whose perfect crystal is unstable. It put in the right order all ten pairs that differ only in amount, and whose measured values differ by over 20%. None had interstitials or exchanged atoms, and none was of NiAl, TiN, Ru, Mo, Rh or Ir.", "results": {"r²SCAN": {"the residual resistivity, in µΩ·cm": 22.2, "the same from each cell alone, µΩ·cm": [21.6, 20.9, 24.2], "the same from η of 0.2 to 0.6 eV, µΩ·cm": 24.3, "the same for the perfect crystal, which should give zero, µΩ·cm": 0.8, "states at the Fermi level, per eV and atom": 0.29, "the perfect crystal's states there": 0.29}, "PBEsol": {"the residual resistivity, in µΩ·cm": 21.6, "the same from each cell alone, µΩ·cm": [20.6, 20.6, 23.7], "the same from η of 0.2 to 0.6 eV, µΩ·cm": 23.5, "the same for the perfect crystal, which should give zero, µΩ·cm": 0.7, "states at the Fermi level, per eV and atom": 0.31, "the perfect crystal's states there": 0.31}, "LDA": {"the residual resistivity, in µΩ·cm": 21.3, "the same from each cell alone, µΩ·cm": [19.9, 20.5, 23.4], "the same from η of 0.2 to 0.6 eV, µΩ·cm": 23.1, "the same for the perfect crystal, which should give zero, µΩ·cm": 0.7, "states at the Fermi level, per eV and atom": 0.3, "the perfect crystal's states there": 0.31}}, "the methods' range, as % of their mean": 4, "the resistivity over the number of defects for each 100 of all the sites, µΩ·cm": {"r²SCAN": 7.8, "PBEsol": 7.6, "LDA": 7.5}, "each element's rough share of the states at the Fermi level within the atoms' spheres, in r²SCAN, %": {"Cu": 54, "Al": 44, "O": 2}, "the relaxed cells, in PBEsol": {"density, g/cm³": 4.5, "the perfect crystal's density, g/cm³": 4.5, "swelling over the perfect crystal with as many sites, % by volume (unsure by 0.5 points or more)": 1.2, "a guest's mean number of host atoms within 1.25 times its distance from the second nearest": {"Al": 4.0}, "the largest principal strain of any cell against the perfect crystal, at equal volumes, % (unsure by up to 2 points)": 1.0, "rms move of the atoms from their sites, Å": 0.08, "shortest and typical distance from an atom of the first element to the nearest of the second, Å": {"O–O": [4.41, 5.11], "O–Cu": [3.01, 3.09], "O–Al": [1.88, 1.92], "Cu–Cu": [2.36, 2.39], "Cu–Al": [2.48, 2.53], "Al–Al": [2.62, 2.7]}}, "the first cell": {"vectors, Å": [[-12.107, -6.058, 4.784], [-6.058, 12.126, -4.784], [-3.025, -9.096, -11.966]], "atoms, Å": [["O", -15.11, -6.04, -10.76], ["O", -15.15, -0.01, -1.18], ["O", -12.11, -9.08, -5.98], ["O", -15.16, -12.15, -8.39], ["O", -6.04, -3.01, -8.38], ["O", -6.05, -3.05, 1.18], ["Al", -17.2, -2.08, -9.57], ["Al", -16.08, -6.95, -7.2], ["Al", -16.22, -4.96, -9.61], ["Al", -17.22, -3.96, -7.16], ["Al", -14.15, 0.97, -11.96], ["Al", -12.99, -3.91, -9.52], ["Al", -13.03, -2.07, -11.94], ["Al", -14.13, -0.95, -9.56], ["Al", -5.07, -8.13, -9.55], ["Al", -10.04, -0.94, -11.97], ["Al", -10.03, 0.98, -14.35], ["Al", -11.13, 2.07, -11.98], ["Al", -14.18, -5.05, -7.17], ["Al", -13.16, -10.18, -4.82], ["Al", -13.21, -7.96, -7.1], ["Al", -14.23, -6.93, -4.74], ["Al", -11.13, -2.01, -9.57], ["Al", -9.99, -6.97, -7.21], ["Al", -10.01, -5.08, -9.55], ["Al", -11.16, -3.95, -7.17], ["Al", -8.11, 0.98, -11.97], ["Al", -7.13, -4.11, -9.53], ["Al", -7.04, -2.02, -11.96], ["Al", -8.19, -0.86, -9.6], ["Al", -8.14, -5.12, -7.14], ["Al", -13.04, 2.09, -9.55], ["Al", -6.98, -8.13, -7.18], ["Al", -8.1, -7.01, -4.8], ["Al", -4.98, -1.91, -9.53], ["Al", -10.03, 5.09, -11.96], ["Al", -3.93, -5.17, -9.63], ["Al", -4.94, -4.12, -7.25], ["Al", -11.0, -7.99, -4.84], ["Al", -16.1, -0.95, -7.18], ["Al", -16.02, 0.91, -9.54], ["Al", -17.2, 2.08, -7.17], ["Al", -14.18, 0.97, -7.18], ["Al", -13.06, -3.95, -4.78], ["Al", -13.08, -2.04, -7.17], ["Al", -14.18, -0.94, -4.77], ["Al", -11.14, 4.02, -9.58], ["Al", -10.06, -0.93, -7.16], ["Al", -10.07, 1.01, -9.57], ["Al", -11.17, 2.09, -7.17], ["Al", -2.06, -5.12, -7.17], ["Al", -7.03, 2.11, -9.59], ["Al", -19.12, -2.05, -7.18], ["Al", -8.12, 5.1, -9.57], ["Al", -11.13, -2.05, -4.78], ["Al", -10.03, -7.04, -2.37], ["Al", -10.02, -5.08, -4.8], ["Al", -11.1, -4.03, -2.39], ["Al", -8.14, 0.98, -7.19], ["Al", -7.0, -3.98, -4.78], ["Al", -7.14, -1.93, -7.23], ["Al", -8.14, -0.95, -4.75], ["Al", -17.2, -2.05, -4.81], ["Al", -3.92, -0.9, -7.15], ["Al", -16.11, -5.03, -4.78], ["Al", -5.11, 2.09, -7.15], ["Al", -5.1, -2.09, -4.81], ["Al", -10.06, 5.09, -7.17], ["Al", -3.97, -5.12, -4.77], ["Al", -5.11, -4.0, -2.4], ["Al", -14.13, -5.08, -2.41], ["Al", -19.13, 2.07, -4.79], ["Al", -13.03, -8.14, -2.4], ["Al", -2.06, -0.99, -4.8], ["Al", -17.21, 3.98, -4.79], ["Al", -16.25, -1.11, -2.33], ["Al", -16.09, 0.95, -4.79], ["Al", -17.28, 2.13, -2.43], ["Al", -8.12, -5.11, -2.41], ["Al", -13.06, 2.08, -4.8], ["Al", -13.07, 4.0, -7.18], ["Al", -14.18, 5.06, -4.77], ["Al", -14.07, 1.06, -2.36], ["Al", -13.06, -4.03, 0.0], ["Al", -12.99, -2.14, -2.42], ["Al", -14.05, -1.13, -0.06], ["Al", -11.14, 3.97, -4.79], ["Al", -10.02, -0.97, -2.39], ["Al", -10.06, 0.96, -4.77], ["Al", -11.15, 2.08, -2.38], ["Al", -8.15, 7.02, -7.2], ["Al", -7.06, 2.02, -4.78], ["Al", -7.04, 3.98, -7.18], ["Al", -8.12, 5.04, -4.78], ["Al", -11.17, -2.12, -0.02], ["Al", -16.13, 5.07, -2.4], ["Al", -10.04, -5.14, -0.01], ["Al", -11.04, -4.15, 2.43], ["Al", -8.11, 0.97, -2.38], ["Al", -7.15, -4.15, 0.06], ["Al", -7.01, -2.1, -2.4], ["Al", -8.15, -0.94, -0.03], ["Al", -5.18, 3.9, -4.75], ["Al", -4.02, -1.0, -2.42], ["Al", -4.01, 0.93, -4.78], ["Al", -5.14, 2.04, -2.4], ["Al", -2.15, 0.89, -2.44], ["Al", -7.03, 8.11, -4.81], ["Al", -1.02, -2.08, -2.42], ["Al", -2.09, -0.97, -0.01], ["Al", -14.23, 6.95, -2.34], ["Al", -13.14, 1.98, 0.07], ["Al", -13.05, 3.96, -2.38], ["Al", -17.22, -3.95, -11.99], ["Al", -4.96, -1.95, 0.05], ["Al", -10.01, 5.1, -2.42], ["Al", -9.99, 6.94, -4.83], ["Al", -11.01, 7.98, -2.45], ["Al", -14.02, -4.94, -11.91], ["Al", -13.0, -9.99, -9.6], ["Al", -9.97, 0.94, -0.02], ["Al", -14.02, -7.13, -9.63], ["Al", -8.11, 7.01, -2.4], ["Al", -7.01, 2.07, -0.02], ["Al", -7.04, 3.99, -2.38], ["Al", -11.12, -3.98, -11.95], ["Al", -17.23, 3.97, 0.0], ["Al", -4.03, 5.08, -2.4], ["Al", -16.26, 1.07, -0.05], ["Al", -8.16, -0.96, -14.34], ["Al", -11.12, -8.1, -9.57], ["Al", -16.05, -0.94, -11.97], ["Al", -10.13, -11.04, -9.63], ["Al", -11.0, -10.16, -7.12], ["Al", -8.16, -5.09, -11.96], ["Al", -6.95, -10.01, -9.54], ["Al", -3.99, 0.96, 0.0], ["Al", -8.1, -7.01, -9.56], ["Al", -17.28, -8.18, -9.53], ["Al", -4.15, -7.19, -12.03], ["Al", -13.24, -1.95, 2.47], ["Al", -5.2, -3.93, -11.93], ["Al", -14.1, -11.08, -7.25], ["Al", -19.13, -4.0, -9.59], ["Al", -19.09, -2.12, -11.95], ["Al", -20.21, -0.98, -9.58], ["Cu", -18.14, -6.05, -8.38], ["Cu", -6.06, 0.01, -10.76], ["Cu", -15.12, -2.95, -10.76], ["Cu", -15.13, -3.03, -8.37], ["Cu", -12.13, 0.0, -13.18], ["Cu", -12.1, 0.03, -10.78], ["Cu", -15.24, -9.1, -5.99], ["Cu", -15.02, -9.08, -3.62], ["Cu", -12.11, -6.04, -8.36], ["Cu", -12.11, -5.96, -5.98], ["Cu", -9.06, -2.99, -10.75], ["Cu", -9.14, -2.99, -8.37], ["Cu", -8.99, -9.08, -5.98], ["Cu", -15.15, 3.03, -8.38], ["Cu", -6.03, -6.12, -8.38], ["Cu", -6.04, -6.02, -5.99], ["Cu", -18.14, 0.03, -8.39], ["Cu", -18.16, 0.02, -5.99], ["Cu", -15.14, -3.0, -5.97], ["Cu", -15.13, -2.98, -3.57], ["Cu", -12.11, 0.03, -8.36], ["Cu", -12.12, 0.01, -5.97], ["Cu", -9.08, 3.05, -10.77], ["Cu", -9.09, 3.04, -8.38], ["Cu", -12.09, -6.08, -3.6], ["Cu", -12.09, -6.08, -1.2], ["Cu", -9.05, -3.02, -5.98], ["Cu", -9.07, -3.04, -3.58], ["Cu", -6.06, 0.1, -8.37], ["Cu", -6.07, -0.03, -5.99], ["Cu", -6.06, -6.06, -3.59], ["Cu", -12.11, 6.07, -5.97], ["Cu", -3.04, -3.04, -6.02], ["Cu", -3.05, -3.05, -3.61], ["Cu", -6.04, 6.06, -8.37], ["Cu", -6.15, 6.04, -5.99], ["Cu", -15.14, 3.02, -5.98], ["Cu", -15.15, 2.99, -3.57], ["Cu", -15.13, -3.12, -1.19], ["Cu", -3.03, 3.02, -3.59], ["Cu", -12.14, 0.0, -3.57], ["Cu", -12.03, 0.01, -1.18], ["Cu", -9.09, 3.01, -5.98], ["Cu", -9.1, 3.01, -3.58], ["Cu", -12.13, -6.06, 1.19], ["Cu", -12.14, -6.15, 3.58], ["Cu", -9.05, -3.04, -1.18], ["Cu", -9.17, -3.04, 1.21], ["Cu", -6.07, -0.03, -3.59], ["Cu", -6.06, -0.04, -1.19], ["Cu", -9.13, 9.07, -5.98], ["Cu", -9.01, 9.08, -3.6], ["Cu", -15.12, 3.09, -1.19], ["Cu", -18.23, -6.1, -10.77], ["Cu", -12.12, 5.97, -3.58], ["Cu", -12.1, 6.06, -1.19], ["Cu", -12.12, -0.09, 1.21], ["Cu", -15.13, -9.0, -8.38], ["Cu", -9.11, 3.04, -1.18], ["Cu", -12.01, -6.04, -10.75], ["Cu", -6.05, 6.04, -3.6], ["Cu", -9.09, -3.03, -13.15], ["Cu", -12.03, -12.11, -8.38], ["Cu", -12.11, -12.19, -6.0], ["Cu", -9.07, -9.02, -10.77], ["Cu", -9.08, -9.09, -8.37], ["Cu", -3.14, 3.02, -1.2], ["Cu", -6.03, -6.04, -10.78], ["Cu", -9.08, 3.04, -15.57], ["Cu", -9.06, 3.04, -13.17]]}, "run_times": ["relaxations with the learned potential PET-MAD, and not DFT, 5 runs (55 to 216 atoms): 42 to 49 s each on 4 vCPUs (AMD EPYC).", "PBEsol relaxation, in VASP, 4 runs (210 to 216 atoms): 1,087 to 4,390 s each on 32 vCPUs (AMD EPYC, Intel Xeon).", "r²SCAN single point with optical matrix elements, in VASP, 6 runs (210 to 216 atoms): 1,583 to 5,580 s each on 32 vCPUs (AMD EPYC).", "PBEsol single point with optical matrix elements, in VASP, 6 runs (210 to 216 atoms): 1,181 to 2,223 s each on 32 vCPUs (AMD EPYC, Intel Xeon).", "LDA single point with optical matrix elements, in VASP, 6 runs (210 to 216 atoms): 894 to 1,947 s each on 32 vCPUs (AMD EPYC, Intel Xeon)."]}